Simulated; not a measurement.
{"formula": "MnPd6Au2", "space_group": "P-1", "property": "orbital make-up of the electronic states", "method": {"name": "r²SCAN, with Löwdin's projections of the states", "program": "our DFT code", "known_error": "In our tests on 61 crystals, our DFT code and VASP agreed within 0.05 eV on a centre and 1 point on a share nine times in ten, but another choice of orbitals often changes a share by 10 to 60% of itself, and typically moves a centre by 0.1 eV, or by 0.3 for an early metal's d and 0.7 for a metal's p."}, "notes": ["Our DFT code projects the states on free atoms' orbitals, made orthogonal by Löwdin's method, and our own script averages over energy, so counts and shares are approximate.", "A shell's centre is the mean energy of the middle 80% of its filled states, over all its element's atoms, and its marks are the means around their 10% and 90% points. Its count includes its share of the bonds, so a formally empty shell has one too.", "Energies are from the Fermi level, and states are counted down to −12 eV. A shell may have gaps between its marks, so its centre is a mean and needn't be a level. Weight in a distant band can pull a mark far out, and the centre too.", "Densities of states are of both spins, and are converged to about 5%, except beside narrow peaks and in dips. Those at the Fermi level are averaged over about 0.1 eV, so beside a steep edge they take in its tail.", "The rest of the states lies in shells that aren't named, such as most elements' outer s, or in no orbital, as between the atoms. Most metals' empty p shells aren't projected on, so their neighbours' counts and shares take in part of that weight.", "These states are calculated without spin–orbit coupling, which would split Au 5d.", "The remaining notes are on the crystal's structure and ground state.", "r²SCAN can give a metal moments that are too large, or that the real one lacks, and can choose the wrong order."], "caution": "The crystal's structure or ground state is in some doubt; see the notes after the results.", "structure": {"cell": {"a": 4.835, "b": 4.842, "c": 7.082, "alpha": 76.57, "beta": 83, "gamma": 59.98}, "sites": [["Mn", "1a", 0, 0, 0], ["Pd", "2i", -0.0001, 0.7812, 0.6714], ["Pd", "2i", 0.3326, 0.3327, 0.9997], ["Pd", "2i", 0.3337, 0.111, 0.6728], ["Au", "2i", 0.3308, 0.5536, 0.3295]], "relaxed_in": "r²SCAN", "starting_structure": "a calculated one from the Alexandria database"}, "values": {"filled_shells": {"Mn 3d": {"electrons_per_atom": 5.4, "centre_eV": -2.93, "lower_mark_eV": -4.6, "upper_mark_eV": -1.1}, "Pd 4d": {"electrons_per_atom": 9.4, "centre_eV": -2.24, "lower_mark_eV": -4.6, "upper_mark_eV": -0.4}, "Au 5d": {"electrons_per_atom": 9.7, "centre_eV": -4.14, "lower_mark_eV": -5.4, "upper_mark_eV": -1.4}}, "states_at_the_fermi_level_per_eV_per_atom": 0.63, "mean_states_per_eV_per_atom_in_ranges_from_the_fermi_level": {"−1.5 to 0 eV": 1.67, "−0.3 to 0 eV": 1.64, "0 to 0.3 eV": 0.39, "0 to 1.5 eV": 0.33}, "shares_at_the_fermi_level_percent": {"Pd 4d": 79, "Au 5d": 7, "Mn 3d": 1, "the rest": 13}, "states_at_the_fermi_level_per_eV_per_atom_of_its_element": {"Mn 3d": 0.067, "Pd 4d": 0.74, "Au 5d": 0.19}}, "ground_state": {"method": "r²SCAN", "program": "our DFT code", "energy_above_hull_meV_per_atom": 18, "magnetic_order": "antiferromagnetic"}, "notes_on_the_results": {"notes": ["Within 1.5 eV of the Fermi level the density of states, per eV and atom and averaged over about 0.1 eV, is highest (2.10) at −0.25 eV. Within 1.5 eV of the Fermi level it is lowest (0.30) at +0.85 eV.", "The remaining notes are on the crystal's structure and ground state.", "Another structure of this formula, one from OQMD in space group C2/m, lies 15 meV per atom below the crystal."]}, "run_times": {"this_property": ["Our DFT code, r²SCAN single point with density of states (18 atoms, 200 k-points, 1,134-point k-mesh for the density of states, spin-polarised): 6.9 min on 16 vCPUs (Intel Xeon)."]}}